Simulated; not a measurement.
{"formula": "CaMg3Ga2", "space_group": "C2/m", "property": "relaxed structure and formation energy", "method": {"name": "r²SCAN", "program": "dft", "known_error": "On alloys and other crystals with few anions or none in our tests, it missed measured formation enthalpies by 0.05 eV per atom and volumes by 1.5% on average. Its competing phases and elements may have used any of our builds. Put on one zero, their energies agreed within 0.13 meV per atom in nine of ten, but about one magnetic run in fifty ended in another state."}, "notes": ["A learned potential took the relaxation's first steps, and DFT finished it. No distortion of lower symmetry was looked for, except any that an order of spins or orbitals brings, so the crystal may be unstable against one.", "The hull is built from a list of measured and predicted phases of these elements, in the same method. Most of those were relaxed by a learned potential and then loosely by DFT, which in a few left the potential's cell as it was.", "The states at the Fermi level are averaged over about 0.1 eV.", "A label such as Mg1 counts that element's sites, in the structure's order.", "The formation energy is relative to fcc Ca, hcp Mg and α-Ga."], "values": {"formation_energy_eV_per_atom": -0.276, "energy_above_hull_meV_per_atom": 26, "cohesive_energy_eV_per_atom": 2.43, "band_gap_eV": 0.0, "states_at_fermi_level_per_eV_per_atom": 0.35, "unenhanced_sommerfeld_coefficient_mJ_per_K2_per_mol_of_atoms": 0.83, "density_g_per_cm3": 3.06, "volume_Å3_per_atom": 22.82, "magnetic_order": "none", "dimensions_of_bonding": 3, "is_polar": false, "nearest_neighbours_Å": {"Ga–Ga": 2.41, "Mg–Ga": 2.69, "Ca–Ga": 3.28}, "neighbours": {"Ca": "7 Ga at 3.28 to 3.61 Å and 8 Mg at 3.53 to 3.75 Å", "Mg1": "3 Ga (2 at 2.78 and 1 at 2.87 Å), 7 Mg (3 at 3.08, 2 at 3.09 and 2 at 3.51 Å) and 2 Ca at 3.53 and 3.57 Å", "Mg2": "4 Ga (1 at 2.73, 1 at 2.81 and 2 at 3.00 Å), 5 Mg (1 at 2.97, 2 at 2.98 and 2 at 3.08 Å) and 3 Ca (1 at 3.68 and 2 at 3.75 Å)", "Mg3": "3 Ga (1 at 2.69 and 2 at 2.71 Å), 5 Mg (1 at 2.97, 2 at 3.09 and 2 at 3.51 Å) and 3 Ca (1 at 3.56 and 2 at 3.58 Å)", "Ga1": "6 Mg at 2.71 to 3.00 Å and 3 Ca (2 at 3.28 and 1 at 3.61 Å) [1 more Mg at 3.58 Å]", "Ga2": "1 Ga at 2.41 Å, 4 Mg (1 at 2.69, 1 at 2.73 and 2 at 2.78 Å) and 4 Ca (2 at 3.32 and 2 at 3.33 Å)"}, "lowest_mixture_of_other_formulas": [{"formula": "CaMg2Ga2", "space_group": "I4/mmm", "share_of_atoms": 0.833, "formation_energy_eV_per_atom": -0.363, "structure_is_from": "Alexandria"}, {"formula": "Mg", "share_of_atoms": 0.167}], "energy_above_that_mixture_meV_per_atom": 26}, "structure": {"cell": {"a": 16.164, "b": 4.494, "c": 8.456, "beta": 116.9}, "sites": [["Ca", "4i", 0.1451, 0, 0.0747], ["Mg", "4i", 0.0373, 0, 0.3617], ["Mg", "4i", 0.3175, 0, 0.5441], ["Mg", "4i", 0.3922, 0, 0.2814], ["Ga", "4i", 0.197, 0, 0.7017], ["Ga", "4i", 0.4824, 0, 0.8457]], "relaxed_in": "r²SCAN", "before_relaxation": {"source": "a calculated one from the Alexandria database", "space_group": "C2/m", "cell": {"a": 16.346, "b": 4.503, "c": 8.525, "beta": 117.36}, "sites": [["Ca", "4i", 0.1428, 0, 0.0752], ["Mg", "4i", 0.0386, 0, 0.3659], ["Mg", "4i", 0.3168, 0, 0.5411], ["Mg", "4i", 0.3902, 0, 0.2747], ["Ga", "4i", 0.2008, 0, 0.7071], ["Ga", "4i", 0.4813, 0, 0.8435]]}}, "notes_on_the_results": {"notes": ["Another structure of this formula, one from Alexandria in space group Immm, lies 9 meV per atom below the crystal. That structure has a formation energy of −0.285 eV per atom and 22.5 Å³ per atom, and is listed with 12 atoms in its primitive cell. On its own mesh of k-points, that structure's gap is zero in r²SCAN.", "No moments survive from a start with parallel spins."]}, "run_times": {"relaxation_and_ground_state": ["The learned potential PET-MAD, first guess at the structure, which DFT may not use (12 atoms): 13 s on 4 vCPUs (Intel Xeon).", "r²SCAN single point, 2 runs (12 atoms): 12 s (135 k-points, light settings) and 29 s (45 k-points, spin-polarised) on 4 vCPUs (AMD EPYC).", "r²SCAN single point, 2 runs (12 atoms): 9 s (384 k-points) and 11 s (135 k-points, spin-polarised, light settings) on 16 vCPUs (AMD EPYC).", "r²SCAN relaxation, 2 runs (12 atoms): 12 s (144 k-points, 6 steps) and 24 s (384 k-points, 4 steps) on 16 vCPUs (AMD EPYC).", "r²SCAN single point with band energies (12 atoms, 200 k-points, bands at 241 k-points): 16 s on 16 vCPUs (AMD EPYC).", "Together these used 23 vCPU-minutes."]}}